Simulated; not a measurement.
{"formula": "CaSiP2", "space_group": "C2/c", "property": "band gap", "method": {"name": "HSE06, without phonons or spin–orbit coupling, but for the values that name the coupling", "program": "dft", "known_error": "In our tests on 150 semiconductors to which it gave 1 to 4 eV, HSE06 missed the measured gap by 0.3 eV on average, and was up to about 1 eV too narrow in ionic ones."}, "notes": ["HSE06's band edges were sought on its k-mesh, at points where the ground state's bands lie at or near their edges, and where its own levels pointed to a narrower gap. So a place that symmetry doesn't fix is usually taken from those bands, and is only rough.", "Coordinates of k are in the reciprocal axes of the conventional cell."], "caution": "The crystal's structure or ground state is in some doubt; see the notes after the results.", "values": {"band_gap_eV": 1.64, "gap_type": "indirect", "valence_top_at": "near k = (0.19, 0.17, −0.11)", "conduction_bottom_at": "Γ", "least_direct_gap_eV": 1.68, "least_direct_gap_at": "Γ", "band_gap_with_spin_orbit_eV": 1.64}, "structure": {"cell": {"a": 10.233, "b": 10.121, "c": 13.455, "beta": 100.87}, "sites": [["Ca", "8f", 0.0125, 0.1683, 0.388], ["Ca", "8f", 0.2003, 0.4588, 0.1202], ["Si", "8f", 0.1025, 0.1869, 0.6555], ["Si", "8f", 0.1437, 0.4366, 0.843], ["P", "4e", 0, 0.4202, 0.25], ["P", "4e", 0, 0.9425, 0.25], ["P", "8f", 0.0267, 0.332, 0.9451], ["P", "8f", 0.189, 0.0446, 0.5565], ["P", "8f", 0.242, 0.1949, 0.2451]], "relaxed_in": "r²SCAN", "starting_structure": "a calculated one from the Alexandria database"}, "ground_state": {"method": "r²SCAN", "program": "dft", "energy_above_hull_meV_per_atom": 24, "band_gap_eV": 1.22, "magnetic_order": "none"}, "notes_on_the_results": {"notes": ["At their nearest, the two edges' k-points lie 0.16 Å⁻¹ apart.", "Spin–orbit coupling doesn't change the gap in r²SCAN on this structure, and so is taken not to change HSE06's.", "The remaining notes are on the crystal's structure and ground state.", "Another structure of this formula, one from the Materials Project in space group P4_12_12, lies 10 meV per atom below the crystal."]}, "run_times": {"this_property": ["HSE06 single point with band energies (32 atoms, 18 k-points, bands at 5 k-points): 53 s on 32 vCPUs (Intel Xeon).", "r²SCAN+SOC single point with band energies (32 atoms, 16 k-points, with a search for the band edges over many further k-points): 29 s on 16 vCPUs (AMD EPYC).", "Together these used 36 vCPU-minutes.", "Of these, the runs added for a study of the band edges with spin–orbit coupling (methods run: r²SCAN+SOC) used 7.7 vCPU-minutes.", "A calculation may also rest on runs that weren't added for it."]}}